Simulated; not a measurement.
{"formula": "BeGeP2", "space_group": "I-42d", "property": "point defect", "of": {"defect": "Sb on Ge's site"}, "method": {"name": "DD-RSH-CAM supercell at one k-point, with the atoms held where r²SCAN left them after a search in PBEsol, and corrected for its size", "program": "VASP 6.6.1, with our DFT code for the band gap and the permittivities, and pydefect 0.10.1 for the correction", "known_error": "Seventeen donors' levels were 0.19 eV from measured ones on average, but the six deeper than 0.1 eV were 0.4 off and the worst 1.7."}, "notes": ["Charges from +1 to −1 were calculated, in a supercell of 48 atoms whose images lie 9.7 Å apart. There, at one mean-value k-point, away from Γ, VASP relaxed seven defect structures with PBEsol, and then, with r²SCAN, the best at each charge that the defect held. A relaxation stops, often at its first step in the second functional, once it is predicted to gain under 4 meV more in the first or 8 meV in the second, and that gain is counted. One that runs out of steps may have up to 50 meV left. The size correction (after Kumagai and Oba) uses a static permittivity of 10.6 to 10.9 by axis.", "The remaining notes are on the crystal's structure and ground state.", "The gap in r²SCAN is typically 20 to 30% too narrow, by our tests."], "caution": "Some of these results are doubtful; see the notes after them.", "structure": {"cell": {"a": 5.185, "c": 10.399}, "sites": [["Be", "4a", 0, 0, 0], ["Ge", "4b", 0, 0, 0.5], ["P", "8d", 0.2245, 0.25, 0.125]], "relaxed_in": "r²SCAN", "starting_structure": "a calculated one from the Materials Project"}, "values": {"stable_charges": null, "transition_levels": null}, "ground_state": {"method": "r²SCAN", "program": "our DFT code", "energy_above_hull_meV_per_atom": 0, "magnetic_order": "none"}, "notes_on_the_results": {"notes": ["VASP then ran DD-RSH-CAM on three of the defect's structures and on the perfect cell, with the atoms held. Those are the states that were stable in r²SCAN or might become so, and the hybrid hasn't tested any other charge. The valence-band top is the perfect cell's highest level, moved by r²SCAN's step from its k-point to the true top, and the gap of 1.7 eV is DD-RSH-CAM's by our DFT code. DD-RSH-CAM's share of exact exchange falls from 100% at short range to 10% at long range, which is the inverse of the crystal's electronic permittivity, and is half way between at 0.4 Å.", "Its levels in DD-RSH-CAM aren't settled, since at a charge of 0 and −1 a carrier has a wide orbital, which in so small a cell gains up to 0.2 eV too much by exchange with itself.", "Counting from the valence-band top, the study from r²SCAN's energies, in HSE06's gap of 1.6 eV, has (+1/0) at 1.39 eV. That puts (+1/0) 0.23 eV below HSE06's conduction-band bottom.", "These further numbers aren't settled. By DD-RSH-CAM's own states, at +1, 0 and −1, (+1/0) lies 0.32 eV below the conduction-band bottom, and (0/−1) lies 0.07 eV below the conduction-band bottom. The energy of so spread an electron depends on the cell. At its one k-point, the perfect crystal's lowest empty level lies 0.23 eV above the conduction-band bottom, and the electron gains up to 0.21 eV by exchange with itself."]}, "run_times": {"this_property": ["Our DFT code, r²SCAN DFPT permittivity and Born charges with their ground state (8 atoms, 147 k-points, further k-points of its own for the field's response): 22 s on 4 vCPUs (Intel Xeon 6975P-C).", "Our DFT code, RPA@r²SCAN dielectric matrix at one q-point with its ground state (8 atoms, 9 k-points, 1,255 empty bands, 150 eV screening cutoff): 27 s on 16 vCPUs (AMD EPYC).", "Our DFT code, DD-RSH-CAM single point (8 atoms, 147 k-points): 8.5 min on 16 vCPUs (AMD EPYC).", "Our DFT code, DD-RSH-CAM's screened stand-in single point with band energies (8 atoms, 147 k-points, bands at 1 k-point): 8.3 min on 16 vCPUs (AMD EPYC).", "Our DFT code, r²SCAN single point (8 atoms, 75 k-points): 6 s on 4 vCPUs (AMD EPYC).", "Our DFT code, HSE06 single point with band energies (8 atoms, 147 k-points, bands at 1 k-point): 7.2 min on 16 vCPUs (AMD EPYC).", "Our DFT code, r²SCAN single point with band energies (8 atoms, 147 k-points, bands at 4 k-points): 7 s on 4 vCPUs (AMD EPYC).", "Our DFT code, r²SCAN DFPT Γ-point phonons, permittivity and Born charges with their ground state (8 atoms, 147 k-points, further k-points of its own for the field's response): 70 s on 4 vCPUs (Intel Xeon Platinum 8488C).", "pydefect, finite-size charge corrections, 9 runs: 2 to 3 s each on 4 vCPUs (AMD EPYC), summing to 22 s.", "Its runs, timed or not, include those on the perfect crystal, and the semilocal search for the defect's structures."]}}